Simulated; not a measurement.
{"formula": "ScZr2NbO", "space_group": "P4/mmm", "property": "plasma frequency and Fermi velocity", "method": {"name": "r²SCAN", "program": "The DFT code and BoltzTraP2 26.3.1", "known_error": "In our tests on 28 metals, its plasma frequencies missed the measured ones by 13% in the median and were mostly too high, most of all in the magnets Fe and FeSn, at 1.7 and 2.6 times the measured."}, "notes": ["BoltzTraP2 interpolated the bands from 216 irreducible k-points. The sums over the Fermi surface are at 300 K, without spin–orbit coupling. The plasma frequency is Drude's, unscreened. All electrons are taken to have one mean free path λ, which isn't calculated. Correlations that make electrons heavier are left out."], "structure": {"cell": {"a": 4.559, "c": 4.257}, "sites": [["Sc", "1a", 0, 0, 0], ["Zr", "2e", 0, 0.5, 0.5], ["Nb", "1c", 0.5, 0.5, 0], ["O", "1b", 0, 0, 0.5]], "relaxed_in": "r²SCAN", "starting_structure": "a calculated one from the Alexandria database"}, "values": {"plasma_frequency_eV": 4.46, "rms_fermi_velocity_1e5_m_per_s": 4.63, "resistivity_times_mean_free_path_1e-16_ohm_m2": 12.0, "lowest_plasma_frequency_eV": 4.39, "highest_plasma_frequency_eV": 4.59, "resistivity_times_mean_free_path_along_best_axis_1e-16_ohm_m2": 12.0, "resistivity_times_mean_free_path_along_worst_axis_1e-16_ohm_m2": 12.0}, "ground_state": {"method": "r²SCAN", "program": "dft", "energy_above_hull_meV_per_atom": 109, "magnetic_order": "none"}, "notes_on_the_results": {"notes": ["The plasma frequency is 4.39 eV in the ab plane and 4.59 along c, with a root mean square of 4.46. On their own k-mesh, these sums have 0.63 states per eV and atom at the Fermi level."]}, "run_times": {"this_property": ["r²SCAN single point with band energies, 3 runs (5 atoms, 490 k-points): from 9 s (bands at 90 k-points) to 16 s (bands at 320 k-points) on 4 vCPUs (AMD EPYC), summing to 35 s.", "BoltzTraP2, band interpolation and Boltzmann transport, 2 runs (5 atoms, 6 bands): 4 s (90 irreducible k-points) and 5 s (216 irreducible k-points) on 4 vCPUs (AMD EPYC).", "Together these used 2.9 vCPU-minutes."]}}